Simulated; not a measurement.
{"formula": "Sn4Sb3Se", "space_group": "Cmmm", "property": "Bader charges", "method": {"name": "r²SCAN+rVV10, with Bader's analysis of the density", "program": "our DFT code", "known_error": "In our tests on over 100 crystals, our DFT code's and VASP's mean charges of an element differed by 0.01 e in the median, and by about 0.3 e at most, in perchlorates, where our DFT code's match a calculation with all the electrons."}, "notes": ["Sites are numbered by element in the order of the structure's list, and are given only where an element's atoms differ by 0.05 e or more.", "A Bader charge is not an oxidation state: in a salt it's usually smaller, and in an alloy it also counts how the atoms share the space.", "Our own script averages the atoms' charges, and gives any maximum of the density on a bond between two like atoms of a non-metal or metalloid to those atoms.", "Electrons between the atoms, as in an electride, count as an atom's unless the density has a maximum there.", "The values leave out spin–orbit coupling."], "values": {"mean_charges_e": {"Sn": 0.51, "Sb": -0.4, "Se": -0.82}, "charges_of_unlike_sites_e": {"Sn1": 0.56, "Sn2": 0.45, "Sb1": -0.54, "Sb2": -0.34}, "mean_basin_volumes_Å3": {"Sn": 24.8, "Sb": 31.4, "Se": 29.5}}, "structure": {"cell": {"a": 8.582, "b": 12.158, "c": 4.273}, "sites": [["Sn", "4g", 0.2483, 0, 0], ["Sn", "4j", 0, 0.2512, 0.5], ["Sb", "2c", 0.5, 0, 0.5], ["Sb", "4e", 0.25, 0.25, 0], ["Se", "2d", 0, 0, 0.5]], "relaxed_in": "r²SCAN+rVV10", "starting_structure": "a calculated one from the Alexandria database"}, "ground_state": {"method": "r²SCAN+rVV10", "program": "our DFT code", "energy_above_hull_meV_per_atom": 38, "magnetic_order": "none"}, "run_times": {"this_property": ["Our DFT code, r²SCAN+rVV10 single point with Bader charges (8 atoms, 384 k-points): 33 s on 4 vCPUs (AMD EPYC)."]}}